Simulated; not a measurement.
{"formula": "Fe3NiAl4", "space_group": "P4/mmm", "property": "surface energy and work function", "of": {"face": "(1 0 0)", "terminations": ["4 Al, with Fe3Ni at 1.33 Å beneath it as cut", "Fe3Ni, with 4 Al at 1.34 Å beneath it as cut"]}, "method": {"name": "r²SCAN on a slab", "program": "dft", "known_error": "In our r²SCAN tests on four faces of Fe and Ni, work functions were 0.25 to 1.0 eV too low, and Fe's mean surface energy matched measurement; other magnets' are untested."}, "notes": ["The slab was started in the crystal's magnetic order, and no other was tried at the face.", "The surface stress is rough: in our test on one face of a metal, it went from 0.8 to 1.9 N/m with the mesh and the thickness.", "The moments are sizes, for each element's outermost atoms, however deep those lie. Each is within a sphere whose radius is about 0.4 of its atom's shortest bond, so a change in that bond at the face changes the value by that alone.", "The slab's two sides differ, so its energy and stress are their means, and any pair of numbers is in the order of the terminations.", "The slab is bare and stoichiometric. A learned potential (PET-OMat) chose its cut and starting positions, from which r²SCAN relaxed it, with its middle held. A reconstruction may have been missed, and no other thickness was tried.", "The remaining notes are on the crystal's structure and ground state.", "r²SCAN puts the magnetic metals Cr, Fe and Co too low in energy beside many of their compounds, so one that has been made can seem unstable, most of all where that element is among its competing phases.", "r²SCAN can give a metal moments that are too large, or that the real one lacks, and can choose the wrong order."], "caution": "The crystal's structure or ground state is in some doubt; see the notes after the results.", "values": {"mean_surface_energy_J_per_m2": 2.22, "work_function_eV": [3.98, 4.02], "mean_tensile_surface_stress_averaged_over_directions_N_per_m": 1.5, "outer_atoms_move_out_from_slab_middle_A": [{"Al": -0.01}, {"Fe": -0.19, "Ni": 0.0}], "moment_within_spheres_of_topmost_atoms_μB": [{"Fe": 2.54}, {"Fe": 2.85}], "their_moment_within_spheres_in_the_crystal_μB": [{"Fe": 2.5}, {"Fe": 2.5}]}, "structure": {"cell": {"a": 2.669, "c": 14.122}, "sites": [["Fe", "1a", 0, 0, 0], ["Fe", "2g", 0, 0, 0.2581], ["Ni", "1b", 0, 0, 0.5], ["Al", "2h", 0.5, 0.5, 0.1291], ["Al", "2h", 0.5, 0.5, 0.387]], "relaxed_in": "r²SCAN", "starting_structure": "a calculated one from the Alexandria database", "slab": {"atoms": 32, "thickness_A": 10.7, "surface_cell": {"a": 2.67, "b": 14.12, "gamma": 90.0}}}, "ground_state": {"method": "r²SCAN", "program": "dft", "energy_above_hull_meV_per_atom": 28, "magnetic_order": "ferrimagnetic"}, "notes_on_the_results": {"notes": ["The cut breaks 31.8 Fe–Al (2.62 Å), 10.6 Al–Al (2.67 Å), 10.6 Ni–Al (2.47 Å), 8.0 Fe–Fe (2.67 Å) and 2.7 Ni–Ni (2.67 Å) bonds per nm², for the two new faces together.", "Another cut of this face gives 2.1 J/m².", "The remaining notes are on the crystal's structure and ground state.", "The crystal's relaxation moved far from the starting structure.", "Against the structure on which the magnetic orders were first compared, the lowest one's relaxation strains the crystal by up to 8.6%."]}, "run_times": {"this_property": ["The learned potential PET-OMat, first guess at the structure, which DFT may not use (8 atoms): 8 s on 4 vCPUs (AMD EPYC).", "The learned potential PET-OMat, screening and relaxations of candidate slabs, 4 runs (at most 96 atoms): from 26 s (1 face) to 3.2 min (15 faces) on 16 vCPUs (AMD EPYC), summing to 5.2 min.", "r²SCAN relaxation in a fixed cell, 5 runs (spin-polarised, cell with vacuum): from 9 s (8 atoms, 196 k-points, 5 steps) to 5.4 min (48 atoms, 42 k-points, 6 steps) on 16 vCPUs, summing to 11 min.", "r²SCAN single point, 6 runs (spin-polarised): from 13 s (8 atoms, 2,100 k-points) to 2.9 min (32 atoms, 84 k-points, cell with vacuum) on 16 vCPUs, summing to 7.2 min.", "r²SCAN single point, 2 runs (8 atoms, 441 k-points, spin-polarised, cell with vacuum): 54 to 59 s each on 4 vCPUs (Intel Xeon).", "Together these used 6.3 vCPU-hours.", "These runs were for 5 cuts of its faces together."]}}